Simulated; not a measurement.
{"material": "amorphous Al₀.₆Si₀.₄O₁.₇ on monolayer MoTe₂", "family": "amorphous insulators on monolayer channels", "design": {"channel": "MoTe2", "host": "Al", "guest": "Si", "share": 0.4, "nitrogen": 0}, "what": "one periodic stack of amorphous Al₀.₆Si₀.₄O₁.₇ and monolayer MoTe₂, with two interfaces", "formula": "Al36Mo12H8O106Si24Te24", "method": "A stack is periodic, with one perfect trigonal prismatic sheet of 12 formula units between the two faces of a film of the insulator. The film was melted and quenched alone by the learned potential PET-MAD, with every mass set to 25 u, and four hydrogens on each face, which extra anions balance (two H₂O in an oxide). Restraints kept it within 21 Å, the anions apart, and each hydrogen on an anion near its face. That potential, with D3's dispersion, laid the sheet on the film and set the stack's height. Then r²SCAN+rVV10 relaxed its atoms for up to about eight steps at Γ, and r²SCAN at one other k-point lined up the sheet and the film's middle by the potentials at their atoms. The insulator's edges are medians over 6 cells of the glass alone, which PET-MAD quenched and r²SCAN relaxed. They are from PBE0 with 1/ε∞ of exact exchange, in one snapshot of PET-MAD's zero-point and 300 K vibrations. The sheet is cut from the 2H crystal, as r²SCAN+rVV10 relaxes that. Its edges are the free sheet's in HSE06, each moved as spin–orbit coupling moves r²SCAN's. The code is our DFT code, but for the crystal, the spin–orbit shifts and the glass's ε∞, which are VASP's.", "check_against_measurements": {"summary": "This method failed its check, against 20 barriers for holes by photoemission on MoS₂ and WS₂ of one or more layers. A change of insulator was 1.31 eV off (root mean square), where 0.5 was allowed and predicting no change gives 1.28. The values were 1.0 eV off, and the worst, one each of TiO₂ and ZnO, 2.5 eV. Three changes of channel on silica were 0.95 eV off, against 0.57. Six conduction edges by internal photoemission were from 0.4 eV too low to 1.4 eV too high. These figures are from before hydrogen was tethered to the anions in the melt. The channel's gap, which the barrier for electrons subtracts, is unchecked, as are the density, the permittivity and the bonds.", "properties": {}}, "caveats": ["The barriers rest on the dipoles of the film's faces, which the potential and the assumed amount of hydrogen set, and the standard errors leave that out. The potential feels no long-range field, and nothing keeps a film unpolarised. So a stack's barriers are for the film's middle, between faces whose own can differ by 2 eV. An insulator that is grown on a sheet may meet it quite differently, and its screening of the sheet's gap isn't included.", "A stack has a gap if r²SCAN gives it over 0.3 eV at its one k-point. The others are averaged in, and the mean is unsound if they are the majority.", "By our own rule, a cell is partly crystallised if its cations' strongest Bragg peak is over half a perfect crystal's. Glassy ones have 0.15 to 0.4 of it, and some lie between.", "The hybrid's gaps of these glasses can miss those of real films by about 2 eV either way. Silica's is 9.9 eV against a measured 8.9 (Afanas'ev and Stesmans, 2000).", "The quick quench leaves defects in some films, such as molecules of water, or silicon with under four anions."], "this_stack": {"electron_barrier_ev": 1.813, "hole_barrier_ev": 4.952, "r2scan_gap_at_one_k_point_ev": 1.508}, "mean_of_all_stacks": {"electron_barrier_ev": 1.752, "hole_barrier_ev": 5.015, "percent_with_a_gap": 100.0}, "partly_crystallised": false, "strongest_bragg_peak_of_the_cations": 0.175, "closest_pair_across_without_hydrogen": {"atoms": "Te–O", "angstrom": 3.03}, "hydrogens_on_no_anion": 0, "oxygens_with_two_or_more_hydrogens": 0, "silicons_with_under_four_anions": 0, "quench_ps": 13.8, "structure_from_learned_potential": {"lattice_angstrom": [[12.271, 0.0, 0.0], [-6.135, 10.627, 0.0], [0.0, 0.0, 26.978]], "sites_fractional": [["Mo", 0.1849, 0.6797, 0.0597], ["Te", 0.8536, 0.3476, 0.9941], ["Te", 0.8517, 0.3481, 0.1265], ["Mo", 0.3523, 0.0154, 0.0597], ["Te", 0.0192, 0.6802, 0.9928], ["Te", 0.0202, 0.6831, 0.1266], ["Mo", 0.1865, 0.1811, 0.0609], ["Te", 0.8523, 0.8478, 0.9929], ["Te", 0.8518, 0.8478, 0.1242], ["Mo", 0.353, 0.5161, 0.062], ["Te", 0.02, 0.1824, 0.9943], ["Te", 0.0193, 0.1803, 0.1271], ["Mo", 0.5214, 0.8483, 0.0593], ["Te", 0.1865, 0.513, 0.994], ["Te", 0.1853, 0.5152, 0.1281], ["Mo", 0.5216, 0.3487, 0.062], ["Te", 0.1863, 0.016, 0.993], ["Te", 0.1859, 0.0133, 0.1267], ["Mo", 0.6846, 0.6801, 0.0594], ["Te", 0.3562, 0.3507, 0.9969], ["Te", 0.3531, 0.3479, 0.1283], ["Mo", 0.8521, 0.0156, 0.0594], ["Te", 0.5175, 0.6793, 0.9934], ["Te", 0.5216, 0.6835, 0.1273], ["Mo", 0.6853, 0.1803, 0.0602], ["Te", 0.3521, 0.8475, 0.9934], ["Te", 0.3541, 0.8478, 0.1248], ["Mo", 0.8533, 0.5155, 0.0602], ["Te", 0.5196, 0.1826, 0.9939], ["Te", 0.5187, 0.1795, 0.1276], ["Mo", 0.0205, 0.8484, 0.0592], ["Te", 0.6856, 0.5127, 0.9938], ["Te", 0.6883, 0.517, 0.1276], ["Mo", 0.0202, 0.3484, 0.0611], ["Te", 0.6863, 0.0155, 0.9925], ["Te", 0.6862, 0.0142, 0.1267], ["Si", 0.8883, 0.8181, 0.6195], ["O", 0.6403, 0.1477, 0.5747], ["Si", 0.578, 0.1976, 0.3972], ["O", 0.9516, 0.1021, 0.7633], ["Al", 0.7179, 0.2032, 0.3154], ["Si", 0.2107, 0.363, 0.7811], ["O", 0.9282, 0.7347, 0.4905], ["Al", 0.3219, 0.7303, 0.3393], ["O", 0.6299, 0.8593, 0.5511], ["Al", 0.9148, 0.933, 0.2484], ["O", 0.844, 0.7877, 0.7398], ["O", 0.7001, 0.2518, 0.2541], ["O", 0.5679, 0.4736, 0.3712], ["Al", 0.2914, 0.8287, 0.5653], ["O", 0.2038, 0.2459, 0.8114], ["Al", 0.8044, 0.2355, 0.5642], ["Si", 0.8537, 0.3168, 0.6704], ["Al", 0.0881, 0.7931, 0.6411], ["O", 0.6426, 0.6349, 0.7759], ["Al", 0.3362, 0.505, 0.2832], ["O", 0.8874, 0.3382, 0.6128], ["O", 0.1524, 0.3004, 0.724], ["O", 0.0474, 0.7781, 0.8584], ["O", 0.2708, 0.41, 0.5106], ["O", 0.4195, 0.7581, 0.6726], ["O", 0.2265, 0.3786, 0.2485], ["O", 0.7204, 0.962, 0.812], ["Si", 0.5034, 0.0998, 0.5959], ["O", 0.3476, 0.4794, 0.7733], ["Si", 0.5946, 0.1139, 0.7018], ["Al", 0.3657, 0.8622, 0.6749], ["O", 0.0825, 0.5093, 0.3602], ["O", 0.5576, 0.2957, 0.4302], ["Si", 0.1747, 0.3983, 0.4657], ["Al", 0.9569, 0.1275, 0.5084], ["Si", 0.1216, 0.5913, 0.4124], ["O", 0.9881, 0.8673, 0.2152], ["O", 0.3462, 0.412, 0.3353], ["Al", 0.2354, 0.3496, 0.6639], ["O", 0.5905, 0.0209, 0.7443], ["O", 0.891, 0.9446, 0.5996], ["O", 0.1393, 0.294, 0.611], ["Si", 0.5958, 0.4409, 0.4272], ["O", 0.4895, 0.8206, 0.357], ["O", 0.2405, 0.8245, 0.6312], ["O", 0.7742, 0.7323, 0.5639], ["Si", 0.3051, 0.957, 0.2757], ["Al", 0.5504, 0.2361, 0.272], ["O", 0.7198, 0.6102, 0.288], ["Al", 0.8993, 0.6605, 0.4314], ["O", 0.7934, 0.6092, 0.856], ["O", 0.6927, 0.7817, 0.3441], ["O", 0.7533, 0.8495, 0.2428], ["O", 0.5667, 0.4602, 0.6325], ["Si", 0.8282, 0.2412, 0.4504], ["O", 0.0853, 0.1337, 0.5464], ["O", 0.004, 0.608, 0.4275], ["O", 0.8714, 0.5621, 0.5472], ["O", 0.0542, 0.2691, 0.4785], ["O", 0.5474, 0.2647, 0.8198], ["O", 0.8306, 0.3, 0.503], ["Al", 0.1029, 0.0429, 0.3107], ["Al", 0.3418, 0.7889, 0.7915], ["O", 0.3457, 0.1204, 0.7629], ["O", 0.9049, 0.6351, 0.7768], ["O", 0.1646, 0.1447, 0.3582], ["O", 0.5238, 0.357, 0.2664], ["O", 0.486, 0.0253, 0.6569], ["O", 0.2402, 0.8534, 0.2308], ["Al", 0.2723, 0.9644, 0.7717], ["Al", 0.4495, 0.4777, 0.5176], ["Si", 0.4335, 0.6381, 0.6619], ["Al", 0.7961, 0.6972, 0.797], ["O", 0.8924, 0.5066, 0.2404], ["O", 0.6074, 0.2483, 0.3386], ["O", 0.8251, 0.1098, 0.4616], ["O", 0.474, 0.6299, 0.3944], ["O", 0.0335, 0.0997, 0.2619], ["O", 0.7332, 0.5413, 0.4519], ["O", 0.8448, 0.4308, 0.6959], ["Si", 0.1076, 0.5294, 0.8087], ["Al", 0.9866, 0.8076, 0.7241], ["O", 0.5644, 0.2165, 0.7235], ["O", 0.1403, 0.7443, 0.5371], ["O", 0.3176, 0.908, 0.8252], ["O", 0.3358, 0.2891, 0.6584], ["O", 0.9902, 0.7775, 0.5893], ["Al", 0.7937, 0.9622, 0.4433], ["O", 0.5099, 0.5877, 0.279], ["O", 0.0232, 0.6994, 0.6932], ["O", 0.2378, 0.6549, 0.8217], ["O", 0.9801, 0.1017, 0.8622], ["O", 0.9863, 0.1118, 0.6679], ["O", 0.3811, 0.3427, 0.5649], ["Al", 0.6354, 0.6055, 0.6033], ["O", 0.9583, 0.2908, 0.2318], ["Si", 0.8519, 0.8457, 0.3615], ["O", 0.4729, 0.0533, 0.3947], ["Al", 0.8774, 0.0112, 0.8146], ["O", 0.6749, 0.8678, 0.7209], ["O", 0.3022, 0.6212, 0.2967], ["O", 0.3908, 0.9909, 0.5644], ["O", 0.0095, 0.8791, 0.6635], ["O", 0.0665, 0.298, 0.3292], ["Si", 0.9936, 0.6983, 0.5373], ["Al", 0.9454, 0.6216, 0.8408], ["O", 0.8837, 0.9636, 0.3947], ["O", 0.1961, 0.9824, 0.2928], ["Al", 0.6643, 0.7212, 0.2785], ["O", 0.9421, 0.9017, 0.3127], ["Si", 0.0452, 0.8924, 0.831], ["O", 0.4769, 0.4449, 0.4538], ["O", 0.353, 0.8855, 0.3158], ["Al", 0.2144, 0.2865, 0.5567], ["Al", 0.503, 0.9705, 0.349], ["O", 0.3093, 0.8637, 0.7357], ["O", 0.6071, 0.5256, 0.5404], ["Al", 0.9964, 0.1303, 0.6043], ["O", 0.4928, 0.3751, 0.7513], ["O", 0.5284, 0.6184, 0.6995], ["O", 0.9393, 0.3133, 0.4091], ["O", 0.379, 0.7548, 0.5638], ["O", 0.4329, 0.084, 0.2621], ["Al", 0.5602, 0.4801, 0.3038], ["O", 0.6421, 0.8506, 0.4317], ["O", 0.7093, 0.2125, 0.4153], ["Al", 0.0716, 0.2653, 0.2583], ["O", 0.5169, 0.6626, 0.6082], ["O", 0.2447, 0.3831, 0.4154], ["Al", 0.7789, 0.8825, 0.5502], ["O", 0.1546, 0.5168, 0.4557], ["O", 0.8728, 0.3289, 0.3175], ["Al", 0.6932, 0.7384, 0.7141], ["O", 0.1211, 0.4035, 0.8101], ["O", 0.722, 0.1823, 0.6721], ["O", 0.9, 0.8646, 0.8259], ["Si", 0.9933, 0.1887, 0.7157], ["Al", 0.8675, 0.3558, 0.2471], ["Si", 0.4952, 0.7333, 0.555], ["O", 0.6526, 0.0487, 0.3256], ["O", 0.869, 0.7369, 0.3854], ["Si", 0.1277, 0.1545, 0.8574], ["Si", 0.5748, 0.7705, 0.3842], ["Al", 0.9509, 0.5583, 0.7286], ["Si", 0.4467, 0.3266, 0.6188], ["Al", 0.1957, 0.2936, 0.3585], ["O", 0.9424, 0.285, 0.7061], ["O", 0.1438, 0.0281, 0.8527], ["O", 0.8682, 0.9545, 0.498], ["O", 0.757, 0.7185, 0.6512], ["Si", 0.9895, 0.3621, 0.3546], ["O", 0.4772, 0.2134, 0.6098], ["Al", 0.4955, 0.5149, 0.7536], ["O", 0.2049, 0.2322, 0.9064], ["O", 0.8824, 0.1412, 0.5639], ["O", 0.1011, 0.8972, 0.7719], ["O", 0.4869, 0.8064, 0.7866], ["O", 0.9981, 0.5177, 0.847], ["Si", 0.484, 0.2454, 0.7642], ["Si", 0.6219, 0.9128, 0.7662], ["O", 0.4723, 0.6302, 0.5146], ["Al", 0.4127, 0.4734, 0.3958], ["Al", 0.7628, 0.6, 0.5193], ["O", 0.0706, 0.545, 0.7534], ["O", 0.3047, 0.5106, 0.6598], ["O", 0.2457, 0.7159, 0.395], ["H", 0.0661, 0.8768, 0.2275], ["H", 0.9752, 0.5767, 0.2348], ["H", 0.2758, 0.8001, 0.2251], ["H", 0.7813, 0.5966, 0.2708], ["H", 0.7187, 0.5273, 0.8585], ["H", 0.2655, 0.8763, 0.8544], ["H", 0.2854, 0.303, 0.8981], ["H", 0.5503, 0.1935, 0.833]]}, "structure_after_r2scan": {"lattice_angstrom": [[12.271, 0.0, 0.0], [-6.135, 10.627, 0.0], [0.0, 0.0, 26.978]], "sites_fractional": [["Mo", 0.18, 0.6795, 0.0602], ["Te", 0.863, 0.3631, 0.0011], ["Te", 0.8615, 0.3628, 0.1219], ["Mo", 0.3628, 0.0461, 0.0606], ["Te", 0.0285, 0.6957, 0.9912], ["Te", 0.0306, 0.6978, 0.1299], ["Mo", 0.1816, 0.1815, 0.0606], ["Te", 0.8625, 0.8643, 0.9996], ["Te", 0.862, 0.865, 0.1196], ["Mo", 0.3631, 0.5473, 0.0616], ["Te", 0.0291, 0.1985, 0.9922], ["Te", 0.0308, 0.1955, 0.1302], ["Mo", 0.5477, 0.8639, 0.0602], ["Te", 0.1958, 0.528, 0.9914], ["Te", 0.1963, 0.5315, 0.1315], ["Mo", 0.5471, 0.3642, 0.0618], ["Te", 0.1962, 0.0301, 0.9912], ["Te", 0.196, 0.0303, 0.1302], ["Mo", 0.6795, 0.6806, 0.0605], ["Te", 0.3661, 0.366, 0.0022], ["Te", 0.3636, 0.364, 0.1225], ["Mo", 0.8617, 0.0472, 0.0605], ["Te", 0.5287, 0.696, 0.991], ["Te", 0.5307, 0.6978, 0.1308], ["Mo", 0.6794, 0.1799, 0.0614], ["Te", 0.3632, 0.8633, 0.9995], ["Te", 0.365, 0.8626, 0.1192], ["Mo", 0.8625, 0.5459, 0.0614], ["Te", 0.5299, 0.1974, 0.9917], ["Te", 0.528, 0.1957, 0.131], ["Mo", 0.0454, 0.8637, 0.0605], ["Te", 0.6967, 0.5298, 0.9917], ["Te", 0.6969, 0.532, 0.1313], ["Mo", 0.0458, 0.3642, 0.0622], ["Te", 0.6966, 0.0317, 0.9906], ["Te", 0.6962, 0.0296, 0.131], ["Si", 0.8857, 0.8138, 0.6208], ["O", 0.6388, 0.1456, 0.5747], ["Si", 0.574, 0.1915, 0.3951], ["O", 0.9505, 0.1017, 0.7636], ["Al", 0.7174, 0.1973, 0.3113], ["Si", 0.2102, 0.3605, 0.7809], ["O", 0.9238, 0.729, 0.4914], ["Al", 0.3173, 0.7229, 0.3387], ["O", 0.6285, 0.8541, 0.5508], ["Al", 0.9104, 0.9258, 0.2475], ["O", 0.8415, 0.7852, 0.7403], ["O", 0.6974, 0.2482, 0.2514], ["O", 0.5662, 0.4728, 0.371], ["Al", 0.288, 0.8245, 0.5659], ["O", 0.2057, 0.2445, 0.8107], ["Al", 0.8033, 0.2328, 0.5643], ["Si", 0.8521, 0.3142, 0.6705], ["Al", 0.0858, 0.7904, 0.642], ["O", 0.6404, 0.6358, 0.7766], ["Al", 0.333, 0.4966, 0.2828], ["O", 0.8863, 0.3358, 0.6128], ["O", 0.1507, 0.2974, 0.7238], ["O", 0.0509, 0.7788, 0.8581], ["O", 0.2669, 0.4037, 0.5099], ["O", 0.4166, 0.7539, 0.6728], ["O", 0.222, 0.3674, 0.25], ["O", 0.7218, 0.96, 0.8114], ["Si", 0.5013, 0.0956, 0.5956], ["O", 0.3465, 0.4769, 0.7719], ["Si", 0.5933, 0.111, 0.7011], ["Al", 0.3638, 0.8587, 0.6749], ["O", 0.0745, 0.502, 0.3611], ["O", 0.5525, 0.2906, 0.4275], ["Si", 0.1709, 0.3921, 0.4648], ["Al", 0.9536, 0.1225, 0.508], ["Si", 0.1171, 0.5854, 0.4124], ["O", 0.9826, 0.8565, 0.2162], ["O", 0.3444, 0.4054, 0.3354], ["Al", 0.2338, 0.3456, 0.6641], ["O", 0.5912, 0.0213, 0.7446], ["O", 0.8895, 0.9404, 0.5999], ["O", 0.1378, 0.2905, 0.611], ["Si", 0.5922, 0.4362, 0.4264], ["O", 0.4857, 0.8176, 0.3562], ["O", 0.2381, 0.8223, 0.6316], ["O", 0.7713, 0.7272, 0.5647], ["Si", 0.3007, 0.9531, 0.276], ["Al", 0.5502, 0.2338, 0.2714], ["O", 0.7171, 0.6059, 0.2881], ["Al", 0.8959, 0.6565, 0.4317], ["O", 0.7953, 0.6071, 0.8537], ["O", 0.6867, 0.7757, 0.3441], ["O", 0.7489, 0.845, 0.243], ["O", 0.5649, 0.4557, 0.6322], ["Si", 0.8206, 0.2334, 0.451], ["O", 0.0824, 0.1299, 0.5466], ["O", 0.0017, 0.6054, 0.4284], ["O", 0.8679, 0.5571, 0.5482], ["O", 0.0506, 0.2614, 0.4765], ["O", 0.5433, 0.251, 0.8177], ["O", 0.8307, 0.2969, 0.5034], ["Al", 0.097, 0.0365, 0.3109], ["Al", 0.3421, 0.7898, 0.7914], ["O", 0.3413, 0.1193, 0.7596], ["O", 0.9083, 0.6387, 0.7766], ["O", 0.1581, 0.1397, 0.3582], ["O", 0.5184, 0.3509, 0.2671], ["O", 0.4852, 0.021, 0.6561], ["O", 0.2379, 0.8649, 0.2273], ["Al", 0.2708, 0.9642, 0.7708], ["Al", 0.4466, 0.4736, 0.5173], ["Si", 0.4322, 0.6347, 0.6623], ["Al", 0.7938, 0.6962, 0.798], ["O", 0.8877, 0.5056, 0.2428], ["O", 0.6146, 0.2487, 0.3379], ["O", 0.8205, 0.1035, 0.4628], ["O", 0.4674, 0.6254, 0.3944], ["O", 0.028, 0.092, 0.2618], ["O", 0.7295, 0.5346, 0.4522], ["O", 0.8425, 0.4273, 0.6964], ["Si", 0.1081, 0.5278, 0.8079], ["Al", 0.9822, 0.798, 0.7261], ["O", 0.5596, 0.2128, 0.7206], ["O", 0.1369, 0.7397, 0.5377], ["O", 0.3224, 0.9123, 0.8237], ["O", 0.3334, 0.2837, 0.6585], ["O", 0.9869, 0.7724, 0.5903], ["Al", 0.7878, 0.956, 0.4437], ["O", 0.5064, 0.5817, 0.2788], ["O", 0.0215, 0.6943, 0.6932], ["O", 0.2381, 0.654, 0.8203], ["O", 0.9844, 0.1028, 0.8621], ["O", 0.9845, 0.1091, 0.6678], ["O", 0.3784, 0.3396, 0.5651], ["Al", 0.633, 0.602, 0.6036], ["O", 0.9537, 0.2856, 0.2317], ["Si", 0.8455, 0.8408, 0.3615], ["O", 0.4651, 0.0494, 0.3891], ["Al", 0.8795, 0.0114, 0.8155], ["O", 0.673, 0.8666, 0.72], ["O", 0.2976, 0.6099, 0.2984], ["O", 0.3886, 0.9868, 0.5643], ["O", 0.0056, 0.8731, 0.6649], ["O", 0.0608, 0.2923, 0.3294], ["Si", 0.9898, 0.6932, 0.538], ["Al", 0.9481, 0.6225, 0.8412], ["O", 0.8769, 0.9591, 0.3946], ["O", 0.1925, 0.9767, 0.2958], ["Al", 0.6601, 0.7155, 0.2776], ["O", 0.9363, 0.8952, 0.3131], ["Si", 0.0467, 0.892, 0.8311], ["O", 0.4742, 0.4411, 0.4536], ["O", 0.3443, 0.8731, 0.3136], ["Al", 0.2117, 0.2824, 0.5565], ["Al", 0.4968, 0.9659, 0.3441], ["O", 0.3082, 0.8625, 0.7354], ["O", 0.6038, 0.5223, 0.5404], ["Al", 0.994, 0.1267, 0.6043], ["O", 0.4954, 0.3743, 0.7522], ["O", 0.5274, 0.6155, 0.6997], ["O", 0.9264, 0.3037, 0.4079], ["O", 0.3776, 0.7526, 0.5649], ["O", 0.4348, 0.0785, 0.2677], ["Al", 0.5579, 0.476, 0.3034], ["O", 0.6367, 0.8431, 0.432], ["O", 0.6943, 0.1959, 0.4201], ["Al", 0.0655, 0.257, 0.2571], ["O", 0.515, 0.6596, 0.6085], ["O", 0.2416, 0.3794, 0.4146], ["Al", 0.7775, 0.8768, 0.5504], ["O", 0.1477, 0.5092, 0.456], ["O", 0.8694, 0.3251, 0.3157], ["Al", 0.6913, 0.7368, 0.7149], ["O", 0.1211, 0.4014, 0.8098], ["O", 0.7212, 0.1792, 0.6718], ["O", 0.9015, 0.8652, 0.826], ["Si", 0.9921, 0.1866, 0.7158], ["Al", 0.8649, 0.3549, 0.2434], ["Si", 0.4926, 0.7294, 0.5553], ["O", 0.6497, 0.0436, 0.3237], ["O", 0.8615, 0.7327, 0.3871], ["Si", 0.132, 0.155, 0.8575], ["Si", 0.569, 0.7659, 0.3837], ["Al", 0.9503, 0.5546, 0.7291], ["Si", 0.4444, 0.3224, 0.6187], ["Al", 0.1917, 0.2893, 0.3574], ["O", 0.9415, 0.2831, 0.7059], ["O", 0.1473, 0.0283, 0.8515], ["O", 0.8652, 0.9493, 0.498], ["O", 0.7535, 0.7145, 0.6519], ["Si", 0.9822, 0.3551, 0.3539], ["O", 0.4742, 0.209, 0.6092], ["Al", 0.4956, 0.513, 0.7543], ["O", 0.2075, 0.2307, 0.9067], ["O", 0.8808, 0.1381, 0.564], ["O", 0.1002, 0.8947, 0.7716], ["O", 0.4869, 0.8063, 0.7864], ["O", 0.998, 0.5162, 0.8454], ["Si", 0.4816, 0.2412, 0.7628], ["Si", 0.6223, 0.912, 0.766], ["O", 0.4665, 0.6248, 0.5152], ["Al", 0.4096, 0.4693, 0.3952], ["Al", 0.759, 0.5932, 0.5194], ["O", 0.0713, 0.5413, 0.7521], ["O", 0.304, 0.5064, 0.6594], ["O", 0.2425, 0.7081, 0.3949], ["H", 0.0617, 0.8654, 0.2267], ["H", 0.96, 0.5767, 0.2286], ["H", 0.2898, 0.8427, 0.2075], ["H", 0.7806, 0.5933, 0.2718], ["H", 0.7528, 0.5948, 0.885], ["H", 0.2869, 0.8969, 0.8565], ["H", 0.2955, 0.2909, 0.9029], ["H", 0.5532, 0.1818, 0.8284]]}, "definitions": "The barrier for holes is the channel's valence edge less the insulator's, and that for electrons is the insulator's conduction edge less the channel's. By our own rule, the glass's valence edge passes over one filled level for every 20 anions, which in oxides usually puts it 0.2 to 0.7 eV under the highest, and with nitrogen can put it further. Its conduction edge passes over up to as many empty levels that are spread over fewer than ten atoms.", "run_times": ["r²SCAN and HSE06 on the channel in our DFT code, 2 runs (3 to 12 atoms): 17 to 235 s each on 16 vCPUs (AMD EPYC, Intel Xeon).", "melt, quench and vibrations of the glass with PET-MAD, 6 runs (116 atoms): 2,317 to 2,415 s each on 4 vCPUs (AMD EPYC).", "r²SCAN relaxation of the glass in our DFT code, 6 runs (116 atoms): 118 to 211 s each on 16 vCPUs (AMD EPYC, Intel Xeon).", "levels of the glass in our DFT code, once with HSE06 and twice with dielectric-dependent PBE0, 6 runs (116 atoms): 167 to 314 s each on 16 vCPUs (AMD EPYC, Intel Xeon).", "melt and quench of the film with PET-MAD, 16 runs (174 atoms): 2,805 to 3,688 s each on 4 vCPUs (AMD EPYC).", "relaxation of the sheet on the film with PET-MAD and D3, 16 runs (210 atoms): 420 to 1,103 s each on 4 vCPUs (AMD EPYC, Intel Xeon).", "r²SCAN+rVV10 relaxation of the stack in our DFT code, 16 runs (210 atoms): 87 to 347 s each on 16 vCPUs (AMD EPYC, Intel Xeon)."]}